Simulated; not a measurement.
{"formula": "ZrCo3B2", "space_group": "P6/mmm", "property": "surface energy and work function", "of": {"face": "(0 0 0 1)", "terminations": ["ZrB2, with 3 Co at 1.50 Å beneath it as cut", "3 Co, with ZrB2 at 1.50 Å beneath it as cut"]}, "method": {"name": "r²SCAN on a slab", "program": "dft", "known_error": "In our r²SCAN tests, work functions were 0.2 eV too low on average and up to 0.7 (37 faces of 16 crystals), and five elements' mean surface energies within 21% of measurement; compounds' are untested."}, "notes": ["The slab has no spin, so any moment that Co would take up at the face is left out.", "The surface stress is rough: in our test on one face of a metal, it went from 0.8 to 1.9 N/m with the mesh and the thickness.", "The cut breaks 29.7 Co–B (2.05 Å), 29.7 Zr–Co (2.85 Å) and 4.9 Zr–Zr (3.01 Å) bonds per nm², for the two new faces together.", "The slab's two sides differ, so its energy and stress are their means, and any pair of numbers is in the order of the terminations.", "The slab is bare and stoichiometric. A learned potential (PET-OMat) chose its cut and starting positions, from which r²SCAN relaxed it, with its middle held. A reconstruction may have been missed, and no other thickness was tried.", "The remaining notes are on the crystal's structure and ground state.", "A real form can lie above another if it is made at high pressure or temperature. DFT can also misrank two forms, as r²SCAN puts rutile above anatase, and hcp Co above bcc.", "r²SCAN puts the magnetic metals Cr, Fe and Co too low in energy beside many of their compounds, so one that has been made can seem unstable, most of all where that element is among its competing phases."], "caution": "The crystal's structure or ground state is in some doubt; see the notes after the results.", "values": {"mean_surface_energy_J_per_m2": 3.11, "work_function_eV": [3.16, 4.92], "mean_tensile_surface_stress_averaged_over_directions_N_per_m": 2.4, "outer_atoms_move_out_from_slab_middle_A": [{"Zr": 0.05, "B": -0.1}, {"Co": -0.16}]}, "structure": {"cell": {"a": 4.834, "c": 3.008}, "sites": [["Zr", "1a", 0, 0, 0], ["Co", "3g", 0.5, 0, 0.5], ["B", "2c", "1/3", "2/3", 0]], "relaxed_in": "r²SCAN", "starting_structure": "a calculated one from the Materials Project", "slab": {"atoms": 30, "thickness_A": 15.0, "surface_cell": {"a": 4.83, "b": 4.83, "gamma": 120.0}}}, "ground_state": {"method": "r²SCAN", "program": "dft", "energy_above_hull_meV_per_atom": 57, "magnetic_order": "none"}, "notes_on_the_results": {"notes": ["Relaxing forms new B–B bonds of 1.75 Å.", "The remaining notes are on the crystal's structure and ground state.", "Another structure of this formula, one from the Materials Project in space group R-3m, lies 10 meV per atom below the crystal."]}, "run_times": {"this_property": ["The learned potential PET-OMat, first guess at the structure, which DFT may not use (6 atoms): 10 s on 4 vCPUs (AMD EPYC).", "The learned potential PET-OMat, screening and relaxations of candidate slabs, 3 runs (at most 112 atoms): from 68 s (1 face) to 6.8 min (11 faces) on 16 vCPUs (AMD EPYC), summing to 9.2 min.", "r²SCAN relaxation in a fixed cell, 4 runs (cell with vacuum): from 33 s (30 atoms, 64 k-points, 5 steps) to 81 s (60 atoms, 32 k-points, 6 steps) on 16 vCPUs (AMD EPYC), summing to 3.6 min.", "r²SCAN single point, 5 runs: from 20 s (12 atoms, 1,944 k-points) to 96 s (60 atoms, 72 k-points, cell with vacuum) on 16 vCPUs (AMD EPYC), summing to 4.7 min.", "r²SCAN single point, 3 runs: from 13 s (6 atoms, 3,168 k-points) to 75 s (12 atoms, 1,728 k-points) on 4 vCPUs (AMD EPYC), summing to 2.3 min.", "Together these used 4.8 vCPU-hours.", "These runs were for 4 cuts of its faces together."]}}